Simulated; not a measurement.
{"formula": "CoNiSi4", "space_group": "P4/mmm", "property": "dilute substitutional solute", "of": {"solute": "Sr"}, "method": {"name": "r²SCAN supercell, relaxed in a fixed cell and corrected for its strain", "program": "dft", "known_error": "In pure non-magnetic metals, plain r²SCAN missed 22 measured heats of solution by 0.13 eV on average and up to 0.5, 32 changes of volume by 0.6 Å³ and up to 3.8, with transition metals' the worst, and 18 bindings with a vacancy by 0.07 eV and up to 0.2, and all three heats at saturation were 0.3 to 0.7 eV too high; no compound was checked."}, "notes": ["One atom of Sr took the place of one of Si or Ni or Co in a supercell of 60 atoms that repeats every 10.0 Å, and the atoms were relaxed in the fixed cell. Each of three unlike sites was calculated.", "No site between the atoms was calculated. Each relaxation kept its starting symmetry, so a lower form with less would have been missed. Zero-point motion and the entropy of vibrations are left out."], "caution": "Some of these results are doubtful; see the notes after them.", "values": {"replaces": "Si", "heat_of_solution_from_its_element_eV": 4.54, "chemical_potential_of_the_replaced_atom_for_that_heat_from_its_element_eV": -0.32, "heat_of_solution_at_saturation_eV": 5.57, "change_of_volume_Å3_per_solute_atom": 21.4}, "structure": {"cell": {"a": 3.773, "c": 5.33}, "sites": [["Co", "1a", 0, 0, 0], ["Ni", "1d", 0.5, 0.5, 0.5], ["Si", "4i", 0, 0.5, 0.2458]], "relaxed_in": "r²SCAN", "starting_structure": "an ordered model of a disordered alloy, made by putting other elements into a structure from the Materials Project or the Crystallography Open Database and relaxing it with the learned potential PET-OMat"}, "ground_state": {"method": "r²SCAN", "program": "dft", "energy_above_hull_meV_per_atom": 0, "magnetic_order": "none"}, "notes_on_the_results": {"notes": ["Its heat of solution on Si is 4.54 eV, counted from fcc Sr (space group Fm-3m, ferromagnetic in r²SCAN, unlike the real metal; the moments lower it by about 8 meV per atom). That is for the growth of the host that favours the solute most, with a chemical potential, counted from the element at 0 K, of −0.32 eV for Si, in equilibrium with solid CoSi from the Materials Project and solid Ni₂Si from the Materials Project. It would be 7.14 eV on Ni and 7.87 eV on Co, in the growth that favours each. So those differences aren't site preferences. In a growth in which the host is poorest in Si, the Sr prefers the site of Si to that of Ni by 3.25 eV. In a growth in which the host is poorest in Ni, the Sr prefers the site of Si to that of Ni by 2.28 eV. In a growth in which the host is poorest in Co, the Sr prefers the site of Si to that of Ni by 2.52 eV. At saturation the heat on Si is 5.57 eV, with chemical potentials, counted from the elements at 0 K, of −1.00 eV for Sr and −0.29 eV for Si, in equilibrium with solid CoSi from the Materials Project and solid SrNiSi₂ from Alexandria. That heat depends on how stable solid SrNiSi₂ really is, for which only a predicted structure was used. The higher that is, the less dissolves.", "Relaxing moves the nearest atoms: 2 Co by 0.18 Å outwards on average; 2 Ni by 0.19 Å outwards on average; 6 Si by 0.16 Å outwards on average. By the cell's stress and the host's bulk modulus, each atom of Sr would swell the crystal by 21.4 Å³, or 169% of a mean atom's volume. For the fixed cell's strain, 0.23 eV has been taken off its energy there. For so large a misfit, larger cells changed the heats by up to 0.2 eV in our tests. No moment was put on the solute.", "With the Sr on Co, a check fails. The electrons or holes that it frees crowd the bands of so small a supercell, which can make its energy far too high. That bears on no value, but does on any figure above for that site or pair."]}, "run_times": {"this_property": ["Choice of a supercell: 3 s on 16 vCPUs (AMD EPYC).", "r²SCAN single point, 3 runs (6 atoms, 1,920 k-points): 9 to 15 s each on 4 vCPUs (AMD EPYC), summing to 38 s.", "r²SCAN single point, 6 runs (60 atoms): from 23 s (3×3×3 k-mesh, spin-polarised) to 2.8 min (192 k-points) on 16 vCPUs (AMD EPYC), summing to 6.2 min.", "r²SCAN relaxation in a fixed cell, 6 runs (60 atoms, 3×3×3 k-mesh): from 19 s (5 steps) to 56 s (7 steps) on 16 vCPUs (AMD EPYC), summing to 3.5 min.", "Together these used 2.6 vCPU-hours.", "Its runs, timed or not, include those on the perfect crystal, but not any shared ones behind its elements' energies and its competing phases."]}}